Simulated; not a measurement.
{"formula": "MgHg2S3", "space_group": "Imm2", "property": "point defect", "of": {"defect": "Mg on Hg's site"}, "method": {"name": "HSE06 supercell at one k-point, with the atoms held where r²SCAN+rVV10 left them after a search in PBEsol, and corrected for its size", "program": "VASP 6.6.1, with our DFT code for the band gap and the permittivities, and pydefect 0.10.1 for the correction"}, "notes": ["Charges from +2 to −2 were calculated, in a supercell of 48 atoms whose images lie 10.1 Å apart. There, at one mean-value k-point, away from Γ, VASP relaxed 16 defect structures with PBEsol, and then, with r²SCAN+rVV10, the best at each charge that the defect held. A relaxation stops, often at its first step in the second functional, once it is predicted to gain under 4 meV more in the first or 8 meV in the second, and that gain is counted. One that runs out of steps may have up to 50 meV left. The size correction (after Kumagai and Oba) uses a static permittivity of 13.0 to 15.6 by axis.", "An electron that might trap itself beside it wasn't sought. Only the nearest neighbours are listed, so longer bonds may be left out.", "The remaining notes are on the crystal's structure and ground state.", "Without spin–orbit coupling, a narrow gap in r²SCAN+rVV10 of a compound of Sb, Te, Hg or Tl can be too wide as well as too narrow."], "caution": "Some of these results are doubtful; see the notes after them.", "structure": {"cell": {"a": 4.125, "b": 12.313, "c": 5.781}, "sites": [["Mg", "2a", 0, 0, 0], ["Hg", "4d", 0, 0.3348, 0.0057], ["S", "2b", 0, 0.5, 0.2739], ["S", "4d", 0, 0.161, 0.2455]], "relaxed_in": "r²SCAN+rVV10", "starting_structure": "a calculated one from the Alexandria database"}, "values": {"host_band_gap_eV": 1.54, "stable_charges": [0], "transition_levels": []}, "ground_state": {"method": "r²SCAN+rVV10", "program": "our DFT code", "energy_above_hull_meV_per_atom": 54, "magnetic_order": "none"}, "notes_on_the_results": {"notes": ["VASP then ran HSE06 on one of the defect's structures and on the perfect cell, with the atoms held. Those are the states that were stable in r²SCAN or might become so, and the hybrid hasn't tested any other charge. The valence-band top is the perfect cell's highest level, moved by r²SCAN's step from its k-point to the true top, and the gap of 1.5 eV is HSE06's by our DFT code. These values leave out spin–orbit coupling, which narrows the ground state's gap by 0.02 eV.", "The defect is neutral at every Fermi level, with no level found in the gap. No positive state was found to be stable in the gap. No negative state was found to be stable in the gap.", "Counting from the valence-band top, the study from r²SCAN+rVV10's energies, in the same gap, has no level in the gap.", "At a charge of 0, it has 4 S at 2.44 Å, where Hg had 4 S at 2.55 Å.", "Another form of this crystal is 1 meV per atom lower, so this one may be unstable to a distortion that this supercell can't hold."], "on_the_method": {"known_error": "This sort of defect wasn't checked systematically, but donors' levels deeper than 0.1 eV were 0.3 eV from measured ones on average, and anion vacancies' 0.5 eV."}}, "run_times": {"this_property": ["Our DFT code, r²SCAN single point, 2 runs (6 atoms): 4 s (64 k-points) and 12 s (243 k-points) on 4 vCPUs (Intel Xeon 6975P-C).", "Our DFT code, r²SCAN single point with band energies (6 atoms, 144 k-points, bands at 162 k-points): 7 s on 16 vCPUs (AMD EPYC).", "Our DFT code, r²SCAN single point with band energies (6 atoms, 144 k-points, bands at 4 k-points): 7 s on 4 vCPUs (Intel Xeon Platinum 8488C).", "Our DFT code, HSE06 single point (6 atoms, 135 k-points): 48 s on 16 vCPUs (AMD EPYC).", "Our DFT code, r²SCAN single point with band energies (6 atoms, 135 k-points, bands at 4 k-points): 10 s on 4 vCPUs (AMD EPYC).", "Our DFT code, r²SCAN DFPT Γ-point phonons, permittivity and Born charges with their ground state (6 atoms, 144 k-points, 972-point k-mesh for the density and further k-points of its own for the field's response): 58 s on 16 vCPUs (AMD EPYC).", "pydefect, finite-size charge corrections, 14 runs: 2 to 3 s each on 4 vCPUs (AMD EPYC), summing to 37 s.", "Its runs, timed or not, include those on the perfect crystal, and the semilocal search for the defect's structures."]}}